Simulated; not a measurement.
{"formula": "NiIr2Ge4", "space_group": "C2/m", "property": "relaxed structure and formation energy", "method": {"name": "r²SCAN", "program": "our DFT code", "known_error": "On alloys and other crystals with few anions or none in our tests, it missed measured formation enthalpies by 0.05 eV per atom and volumes by 1.5% on average. Its competing phases and elements may have used any of our builds. Put on one zero, their energies agreed within 0.13 meV per atom in nine of ten, but about one magnetic run in fifty ended in another state."}, "notes": ["A learned potential took the relaxation's first steps, and DFT finished it. No distortion of lower symmetry was looked for, except any that an order of spins or orbitals brings, so the crystal may be unstable against one.", "The values with spin–orbit coupling rest on a further run, with no atom moved. All the others leave it out. In our tests on six compounds, our DFT code and VASP differed by 0.01 eV per atom on average in the coupling's effect on the formation energy.", "The hull is built from a list of measured and predicted phases of these elements, in the same method. Most of those were relaxed by a learned potential and then loosely by DFT, which in a few left the potential's cell as it was.", "In our tests the cohesive energies of 22 transition metals missed by 0.4 eV per atom on average, and a compound carries its elements' errors in proportion.", "The states at the Fermi level are averaged over about 0.1 eV.", "A label such as Ge1 counts that element's sites, in the structure's order.", "The formation energy is relative to ferromagnetic fcc Ni, fcc Ir and diamond Ge.", "Our list of phases has no other structure of this formula, so none was compared."], "values": {"formation_energy_eV_per_atom": -0.241, "energy_above_hull_meV_per_atom": 66, "cohesive_energy_eV_per_atom": 5.16, "band_gap_eV": 0.0, "states_at_fermi_level_per_eV_per_atom": 0.31, "unenhanced_sommerfeld_coefficient_mJ_per_K2_per_mol_of_atoms": 0.74, "density_g_per_cm3": 10.51, "volume_Å3_per_atom": 16.56, "magnetic_order": "none", "formation_energy_with_spin_orbit_eV_per_atom": -0.231, "band_gap_with_spin_orbit_eV": 0.0, "states_at_fermi_level_with_spin_orbit_per_eV_per_atom": 0.31, "dimensions_of_bonding": 3, "is_polar": false, "nearest_neighbours_Å": {"Ni–Ge": 2.38, "Ir–Ge": 2.4}, "neighbours": {"Ni": "6 Ge (2 at 2.38 and 4 at 2.39 Å) and 2 Ir at 2.74 Å", "Ir": "6 Ge at 2.40 to 2.57 Å, 1 Ni at 2.74 Å and 2 Ir at 3.02 Å", "Ge1": "1 Ni at 2.38 Å, 3 Ir (2 at 2.46 and 1 at 2.56 Å) and 2 Ge at 2.84 Å", "Ge2": "2 Ni at 2.39 Å and 3 Ir (1 at 2.40 and 2 at 2.57 Å)"}, "shortest_distances_of_other_pairs_Å": {"Ni–Ni": 3.59}, "lowest_mixture_of_other_formulas": [{"formula": "NiIrGe2", "space_group": "Pmn2_1", "share_of_atoms": 0.571, "formation_energy_eV_per_atom": -0.338, "structure_is_from": "OQMD"}, {"formula": "Ir4Ge5", "space_group": "P-4c2", "share_of_atoms": 0.321, "formation_energy_eV_per_atom": -0.355, "structure_is_from": "the Materials Project"}, {"formula": "Ge", "share_of_atoms": 0.107}], "energy_above_that_mixture_meV_per_atom": 66}, "structure": {"cell": {"a": 11.644, "b": 3.585, "c": 6.159, "beta": 115.61}, "sites": [["Ni", "2a", 0, 0, 0], ["Ir", "4i", 0.2546, 0, 0.3067], ["Ge", "4i", 0.1553, 0, 0.8462], ["Ge", "4i", 0.409, 0, 0.7209]], "relaxed_in": "r²SCAN", "before_relaxation": {"source": "a calculated one from the Alexandria database", "space_group": "C2/m", "cell": {"a": 11.757, "b": 3.632, "c": 6.192, "beta": 115.27}, "sites": [["Ni", "2a", 0, 0, 0], ["Ir", "4i", 0.2535, 0, 0.3068], ["Ge", "4i", 0.1555, 0, 0.8447], ["Ge", "4i", 0.4094, 0, 0.7207]]}}, "notes_on_the_results": {"notes": ["No lower state came from starting with parallel or opposed spins."]}, "run_times": {"relaxation_and_ground_state": ["The learned potential PET-OMat, first guess at the structure, which DFT may not use (7 atoms): 9 s on 4 vCPUs (AMD EPYC).", "Our DFT code, r²SCAN single point, 7 runs (7 atoms): from 10 s (288 k-points, light settings) to 22 s (288 k-points, spin-polarised, light settings) on 4 vCPUs (AMD EPYC), summing to 1.8 min.", "Our DFT code, r²SCAN single point, 5 runs: from 10 s (7 atoms, 784 k-points) to 18 s (14 atoms, 150 k-points, spin-polarised, light settings) on 16 vCPUs (AMD EPYC), summing to 73 s.", "Our DFT code, r²SCAN relaxation (7 atoms, 360 k-points, 7 steps): 11 s on 16 vCPUs (AMD EPYC).", "Our DFT code, r²SCAN single point with band energies (7 atoms, 432 k-points, bands at 541 k-points): 13 s on 16 vCPUs (AMD EPYC).", "Our DFT code, r²SCAN single point with density of states (7 atoms, 225 k-points, 1,800-point k-mesh for the density of states): 11 s on 16 vCPUs (AMD EPYC).", "Our DFT code, r²SCAN+SOC single point with density of states (7 atoms, 225 k-points, 1,800-point k-mesh for the density of states): 39 s on 16 vCPUs (AMD EPYC).", "Together these used 47 vCPU-minutes."]}}